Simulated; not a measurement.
{"formula": "C10H10Cl4MnN2", "space_group": "C2/c", "property": "effective masses", "method": {"name": "r²SCAN+rVV10 without spin–orbit coupling or phonons, as the bare bands' conductivity masses, averaged over each edge's carriers at 300 K", "program": "The DFT code and BoltzTraP2 26.3.1", "known_error": "We have no test on magnets or on bands as narrow as its electrons' and holes', whose masses depend strongly on the functional, and whose real carriers often hop as small polarons."}, "notes": ["A carrier's mass is the harmonic mean over directions.", "The distance to the next band is the least at one k-point, among the states within 0.1 eV of the edge.", "The moments are held in their order, which a real crystal may have lost at 300 K. Another order, even of nearly the same energy, can halve or double a heavy mass.", "Values are capped at 50 mₑ. A heavier mass is only rough, and the interpolation's noise can make it far too light.", "Coordinates of k are in the reciprocal axes of the conventional cell.", "The remaining notes are on the crystal's structure and ground state.", "Without a U, the gap in r²SCAN+rVV10 of a compound with moments on an open d shell can be several times too narrow.", "r²SCAN+rVV10 can choose the wrong magnetic order, or give one to a crystal that really has none."], "caution": "Some of these results are doubtful; see the notes after them.", "values": {"electron_mass_mₑ": 11, "electron_masses_by_direction_mₑ": {"at 20° from [10−1]": 6.8, "at 25° from [101]": 14, "along b": 15}, "electron_density_of_states_mass_mₑ": 9.0, "effective_density_of_conduction_states_at_300_K_per_cm3": 6.8e+20, "conduction_bottom_at": "near k = (0.93, 0, −0.32)", "distance_to_the_next_conduction_band_of_its_spin_eV": 0.0, "hole_mass_mₑ": "over 50", "hole_masses_by_direction_mₑ": {"along b": "over 50", "at 29° from [101]": "over 50", "at 16° from [10−1]": "over 50"}, "hole_density_of_states_mass_mₑ": 20, "effective_density_of_valence_states_at_300_K_per_cm3": 2.2e+21, "valence_top_at": "zone-boundary point k = (1, 0, −0.5)", "distance_to_the_next_valence_band_of_its_spin_eV": 0.18}, "structure": {"cell": {"a": 15.368, "b": 12.605, "c": 6.797, "beta": 114.12}, "sites": [["N", "8f", 0.2316, 0.0842, 0.1419], ["H", "8f", 0.0501, 0.2485, 0.9069], ["H", "8f", 0.0754, 0.0899, 0.3258], ["H", "8f", 0.2165, 0.2437, 0.1862], ["H", "8f", 0.1994, 0.4132, 0.7415], ["H", "8f", 0.2422, 0.0769, 0.6005], ["Mn", "4e", 0, 0.419, 0.25], ["C", "8f", 0.0487, 0.0801, 0.835], ["C", "8f", 0.0891, 0.1747, 0.9395], ["C", "8f", 0.1028, 0.0132, 0.3958], ["C", "8f", 0.1812, 0.1744, 0.0949], ["C", "8f", 0.1952, 0.0088, 0.5488], ["Cl", "8f", 0.0998, 0.4394, 0.0233], ["Cl", "8f", 0.1115, 0.2831, 0.4825]], "relaxed_in": "r²SCAN+rVV10", "starting_structure": "a measured one from the Crystallography Open Database"}, "ground_state": {"method": "r²SCAN+rVV10", "program": "dft", "energy_above_hull_meV_per_atom": 181, "magnetic_order": "antiferromagnetic", "kind_of_order_is_decided_in_this_method": false}, "notes_on_the_results": {"notes": ["The valence band comes within 0.02 eV of its top at a point near k = (0.93, 0, −0.32) too.", "Holes, whose edge lies at the zone-boundary point k = (1, 0, −0.5): 140 mₑ along b, 270 at 29° from [101] and 2400 at 16° from [10−1], with a harmonic mean of 270. Their band comes within 0.02 eV of that edge at a point near k = (0.93, 0, −0.32), where the gap counts as direct. Their density-of-states mass, with all bands and valleys, is 19.6 mₑ. At the edge's own wavevector, the next band of its spin lies 0.24 eV lower. Among the states within 0.1 eV of the edge, that vertical distance falls to about 0.18 eV.", "The gap of these bands, 0.71 eV, is well under HSE06's, 1.96, so their edges may be other states than the real ones, or have other shapes.", "The remaining notes are on the crystal's structure and ground state.", "The magnetic order is undecided, since the lowest states are too close to rank with confidence.", "The gap depends on the order: in r²SCAN+rVV10 and on the same k-points, another state, with a net moment of 5.0 μB per formula unit, has a gap that is 0.06 eV narrower."]}, "run_times": {"this_property": ["r²SCAN+rVV10 single point with band energies, 6 runs (54 atoms, 75 k-points, spin-polarised): from 54 s (bands at 2 k-points) to 4.7 min (bands at 320 k-points) on 16 vCPUs (AMD EPYC), summing to 16 min.", "BoltzTraP2, band interpolation and Boltzmann transport (54 atoms, 8 bands, 257 irreducible k-points): 4 s on 4 vCPUs (Intel Xeon).", "Together these used 4.4 vCPU-hours."]}}